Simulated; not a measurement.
{"formula": "KCdAs", "space_group": "P4/nmm", "property": "lattice thermal conductivity", "of": {"temperature_K": 600}, "method": {"name": "the phonons' Boltzmann equation with three-phonon, four-phonon and isotope scattering, and wave-like tunnelling between branches, on forces from r²SCAN+rVV10", "program": "The DFT code, phono3py 4.13 and FourPhonon 1.3, with our own scripts for the force constants", "known_error": "In our tests near 300 K, some in PBEsol, crystals that were too anharmonic for this method or had imaginary modes came out at 0.3 to 4 times the measured value."}, "notes": ["The crystal is taken as perfectly ordered, and any mixing of its elements on one kind of site, as in a solid solution, would usually lower the conductivity, and greatly if their masses differ widely.", "Wavevectors q are in the reciprocal axes of the conventional cell."], "caution": "Some of these results are doubtful; see the notes after them.", "structure": {"origin_choice": 2, "cell": {"a": 4.538, "c": 7.852}, "sites": [["K", "2c", 0.25, 0.25, 0.3506], ["Cd", "2a", 0.75, 0.25, 0], ["As", "2c", 0.25, 0.25, 0.7919]], "relaxed_in": "r²SCAN+rVV10", "starting_structure": "a calculated one from the Materials Project"}, "values": {"conductivity_W_per_m_K": null}, "ground_state": {"method": "r²SCAN+rVV10", "program": "dft", "energy_above_hull_meV_per_atom": 0, "magnetic_order": "none"}, "notes_on_the_results": {"notes": ["The conductivity isn't settled, since in displacements as large as thermal motion's at 600 K the cubic forces are 33.5% of the harmonic ones, and we trust force constants of the lattice at rest only up to 30%. Its phonons' widths are on average 6.2% of their frequencies. The fitted force constants give no imaginary phonon.", "The solution itself came to 1.04 W/(m K), as a mean over directions. That and the figures below may be far off, and count as no values. In our tests, crystals that were too anharmonic mostly came out at 0.4 to 0.9 times their measured conductivities, but CuI at 4 times. The force constants were fitted to the forces in 108 randomly displaced supercells, with Born charges found by perturbation theory with r²SCAN.", "By direction, the solution came to 1.23 W/(m K) in the plane of a and b, and 0.68 along c.", "The heat capacity is 1.53 MJ/(m³ K). In displacements as large as classical thermal motion's, the cubic forces are 33% of the harmonic ones. The strongest bonds set that figure, which says little of a loosely held atom. Over all the modes, most of which carry little heat, the phonons' widths are on average 6.2% of their frequencies. Four-phonon collisions make 12% of the scattering of those that carry the heat.", "Half of the heat is carried by phonons below 36 cm⁻¹, and nine tenths below 110, in a spectrum that reaches 190. Half is carried by free paths of over 11 nm, in modes that hold 1.3% of the heat capacity. Half is carried by phonons that are faster than 1.7 km/s, and half by those that live longer than 5.0 ps. These medians follow whichever modes still carry the heat, so more scattering can raise them.", "By frequency, in steps of 20 cm⁻¹ from zero, the shares of the heat are 26, 30, 19, 9, 3, 4 and 5%, with 3% above 140. By branch, counted from the lowest at each wavevector, the first 6 carry 30, 24, 26, 3, 2 and 1%, and the other 12 together 13%.", "These are the 8 modes with the largest shares of the heat on this mesh of 2,025 wavevectors, each with its number of equivalent wavevectors, its frequency, speed and lifetime, and their joint share: branch 3 at q = (1/15, 0, 0), ×4, 19 cm⁻¹, 3.8 km/s, 28 ps, 4.2%; branch 1 at q = (1/15, 0, 0), ×4, 8 cm⁻¹, 1.7 km/s, 120 ps, 3.7%; branch 3 at q = (1/15, 0, 1/9), ×8, 22 cm⁻¹, 3.3 km/s, 18 ps, 3.3%; branch 2 at q = (1/15, 0, 1/9), ×8, 14 cm⁻¹, 2.0 km/s, 30 ps, 2.1%; branch 2 at q = (0, 0, 1/9), ×2, 8 cm⁻¹, 1.6 km/s, 130 ps, 1.7%; branch 1 at q = (0, 0, 1/9), ×2, 8 cm⁻¹, 1.6 km/s, 130 ps, 1.7%; branch 1 at q = (1/15, 0, 1/9), ×8, 13 cm⁻¹, 1.9 km/s, 28 ps, 1.7%; branch 1 at q = (1/15, 1/15, 0), ×4, 11 cm⁻¹, 1.8 km/s, 54 ps, 1.5%. The modes nearest Γ also stand for the longer waves that the mesh misses, so their shares, and those of the lowest frequencies, depend on the mesh.", "It would be 14% higher without four-phonon scattering, the same with one isotope of each element, and 1% lower by relaxation times, which treat every collision as resisting the flow. Tunnelling between modes gives 12% of it, or 0.12 W/(m K), which is left out of the shares of the heat above. Our own correction for the longest sound waves, which phono3py's mesh samples poorly, gives 10% of the conductivity. In grains of 100 nm, whose walls scatter every phonon, it is 0.85 W/(m K), or 82% as much. That includes 0.12 W/(m K) of tunnelling, which was calculated again with the walls' scattering added to the modes' widths. Of the heat in those grains, tunnelling aside, half is carried below 42 cm⁻¹ and nine tenths below 124, and the lowest three branches carry 75%. With tunnelling, the conductivity within such a grain is 1.02 W/(m K) along a, 1.02 along b and 0.51 along c. Tunnelling isn't calculated again for the mean values without four-phonon scattering and with one isotope of each element, but is held at 0.12 W/(m K).", "By the fitted force constants, the lowest optical mode at Γ is 68 cm⁻¹, moving the atoms mostly perpendicular to c, with 55% of its kinetic energy on As and 38% on Cd; and the lowest mode of the waves that double the cell, at Z, is 23 cm⁻¹, moving the atoms mostly perpendicular to c, with 58% of its kinetic energy on Cd and 32% on As. Under 40 cm⁻¹ the fit can be off by tens of cm⁻¹, and can hide a weak instability. A mode can be low because its atoms are heavy, so these shares needn't show which atom is held most loosely.", "At 600 K its phonons are strongly damped. Heat then also shifts their frequencies, which is left out, and can change the value by a third or more.", "A separate calculation of its harmonic spectrum, by frozen waves, found no imaginary mode at its own wavevectors.", "The remaining notes are on the crystal's structure and ground state.", "At its size, the gap in r²SCAN+rVV10 is typically 20 to 40% too narrow, by our tests, and can be under half the real one."]}, "run_times": {"this_property": ["Drawing of randomly displaced supercells: 1 s on 4 vCPUs (Intel Xeon).", "r²SCAN+rVV10 single point, 97 runs: from 8 s (18 atoms, 12 k-points) to 2.5 min (30 atoms, 3×3×3 k-mesh) on 4 vCPUs, summing to 49 min.", "r²SCAN+rVV10 single point, 15 runs (30 atoms): from 4 s to 18 s (both of those: 12 k-points) on 16 vCPUs, summing to 1.9 min.", "r²SCAN DFPT permittivity and Born charges with their ground state (6 atoms, 216 k-points, further k-points of its own for the field's response): 2.0 min on 4 vCPUs (Intel Xeon 6975P-C).", "phono3py and FourPhonon, phonon Boltzmann transport with three-phonon scattering and randomly sampled four-phonon processes, after a fit of force constants to given forces (6 atoms, 2,025 three-phonon q-points): 3.2 min on 16 vCPUs (AMD EPYC).", "Together these used 4.8 vCPU-hours."]}}